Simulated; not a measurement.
{"series": "Selective deposition: a molecule's loss from a layer of SiMe₂(nOct)(NMe₂) [(dimethylamino)dimethyl(octyl)silane] on amorphous SiO₂ with 4.1 OH per nm², by each co-reactant", "what_changes": "the co-reactant", "about": "These values are gathered from the members' own records, and the series may have further members that aren't given here. A pair of members is compared in the methods that have both. The methods disagree on it if two put it in opposite orders, each by more than any stated margin, and it's otherwise too close to tell if one is within that margin. Signs are counted likewise. A percentage is null where the mean size is within the margin. Agreement between methods doesn't show that they're right.", "quantities": [{"quantity": "the energy of the fastest reaction's top, from the reactants, in eV", "methods_and_checks": ["Each member is the first loss from one small, full layer, of a molecule from its better-held half (or of the nearest pairs, for a disulfide). A molecule's going back as it came is left out of the losses by heat. Which sorts were searched depends on what lies near those molecules, such as a proton of the face's, so a difference between members may be their packings' doing. A lower path, or another reaction altogether, may exist. Plane-wave PAW DFT on slabs in the DFT code. Learned potentials proposed the structures, r²SCAN+rVV10 converged them, and any other method is a single point on those. Energies have no zero-point terms. The fastest of the searched reactions is taken for each member, by transition-state theory at 250 °C and 10 Pa, so its sort can change along the series. No rate can exceed the gas's collisions with a site. A star marks what is bound to the surface, and an amorphous face is one small patch, whose sites may not be typical. A product can fall back until its by-product leaves, or until a further step uses it up, which is assumed to take a second. An H atom that splits off an arriving molecule on a metal is assumed not to return. This method's transition states missed our check against measurements: r²SCAN+rVV10 put 18 of 19, mostly of small molecules on silicon and metals, lower against the gas than experiments do, and was off by 0.38 eV on average (76% of their mean size, or 3.7 decades in a rate at 250 °C), and rev-vdW-DF2 by 0.30 eV (59%). A second check judged r²SCAN+rVV10's mean errors by pass marks that we fixed beforehand. Its measurements are mostly of small molecules, and its desorptions mostly of weakly bound ones, near 200 K. The 55 free-energy barriers to desorption from metals were 22% off, mostly too high, which passes, but is no better than guessing one value for all (rev-vdW-DF2 was 30% off, mostly too low, and misses). Without Au and Ag r²SCAN+rVV10's error is 32%, which would miss. The 31 on bare oxides and graphite were 18% off, which passes (rev-vdW-DF2 was 29% off, and misses). The 20 prefactors of desorption were 1.5 decades off, mostly too high, which only just passes, but is no better than guessing one value for all. The 16 free-energy barriers to a first reaction on metals were 26% off, mostly too low, which misses (rev-vdW-DF2 was 26% off, mostly too low, and misses). The 14 free-energy barriers to a layer's decomposition on metals were 51% off, mostly too high, which misses, and is no better than guessing one value for all (rev-vdW-DF2 was 50% off, and misses). The worst was four times too high, in a perfect layer that left its fragments no free site, and 3 more layers gave no value. The 10 chances that a precursor reacts at a collision were 4.2 decades off, too high in 8, which misses, and is no better than guessing one value for all (rev-vdW-DF2 was 4.0 decades off, too high in 8, and misses). About half of those references are our estimates from the dose that saturates a face, whereas the calculation is for its best site. The 12 chances that H₂ or CH₄ reacts at a collision with a metal were 1.6 decades off, too high in 12, which passes (rev-vdW-DF2 was 1.0 decades off, too high in 10, and passes). The 43 full layers' densities were 27% off, which misses. On metals the outcome was right for 42 of 43 molecules that react on heating, and 18 of 27 that leave whole, which misses. Another 5 of its slowest cases hadn't ended. No rate was checked for a precursor of Mo, Ru or Hf, on a native oxide, or for any precursor on a layer. These are calculated steps on ideal slabs, and no forecast of whether or where a film grows, even where the methods agree. A rule that we built on such steps called 22 of 50 published cases of selective deposition rightly (44%), where always saying “no selectivity” gets 25."], "members": [{"member": "H₂ [hydrogen]", "note": "C₁₀H₂₃Si* + H₂ → C₁₀H₂₄Si + H*. The layer is crowded, in that its weakest molecule gains 0.5 eV less than a lone one in r²SCAN+rVV10. Any one molecule's loss can relieve that, so a fast loss may only thin the layer.", "r²SCAN+rVV10": 2.41, "rev-vdW-DF2": 2.35, "optB88-vdW": 2.4, "HSE06-D3(BJ)": 2.43, "ωB97M-V": 2.52}, {"member": "H₂O [water]", "note": "C₁₀H₂₃Si* + H₂O → C₁₀H₂₄OSi + H*. The layer is crowded, in that its weakest molecule gains 0.5 eV less than a lone one in r²SCAN+rVV10. Any one molecule's loss can relieve that, so a fast loss may only thin the layer.", "r²SCAN+rVV10": 0.99, "rev-vdW-DF2": 1.04, "optB88-vdW": 1.02, "HSE06-D3(BJ)": 1.17, "ωB97M-V": 1.04}], "agreement": {"margin": 0.03, "all methods": {"on_each_member's_sign": {"agree": 2, "disagree": 0}, "on_each_pair's_order": {"agree": 1, "disagree": 0}}, "rev-vdW-DF2 against r²SCAN+rVV10": {"on_each_member's_sign": {"agree": 2, "disagree": 0}, "on_each_pair's_order": {"agree": 1, "disagree": 0}, "mean_difference": -0.005, "mean_absolute_difference_as_percent_of_the_mean_size": 3.2, "mean_absolute_difference_in_changes_between_members_as_percent_of_their_mean_size": 7.7}, "optB88-vdW against r²SCAN+rVV10": {"on_each_member's_sign": {"agree": 2, "disagree": 0}, "on_each_pair's_order": {"agree": 1, "disagree": 0}, "mean_difference": 0.01, "mean_absolute_difference_as_percent_of_the_mean_size": 1.2, "mean_absolute_difference_in_changes_between_members_as_percent_of_their_mean_size": 2.8}, "HSE06-D3(BJ) against r²SCAN+rVV10": {"on_each_member's_sign": {"agree": 2, "disagree": 0}, "on_each_pair's_order": {"agree": 1, "disagree": 0}, "mean_difference": 0.1, "mean_absolute_difference_as_percent_of_the_mean_size": 5.9, "mean_absolute_difference_in_changes_between_members_as_percent_of_their_mean_size": 11.3}, "ωB97M-V against r²SCAN+rVV10": {"on_each_member's_sign": {"agree": 2, "disagree": 0}, "on_each_pair's_order": {"agree": 1, "disagree": 0}, "mean_difference": 0.08, "mean_absolute_difference_as_percent_of_the_mean_size": 4.7, "mean_absolute_difference_in_changes_between_members_as_percent_of_their_mean_size": 4.2}}}, {"quantity": "the fastest reaction's barrier from the bound molecule, in eV", "methods_and_checks": ["Each member is the first loss from one small, full layer, of a molecule from its better-held half (or of the nearest pairs, for a disulfide). A molecule's going back as it came is left out of the losses by heat. Which sorts were searched depends on what lies near those molecules, such as a proton of the face's, so a difference between members may be their packings' doing. A lower path, or another reaction altogether, may exist. Plane-wave PAW DFT on slabs in the DFT code. Learned potentials proposed the structures, r²SCAN+rVV10 converged them, and any other method is a single point on those. Energies have no zero-point terms. The fastest of the searched reactions is taken for each member, by transition-state theory at 250 °C and 10 Pa, so its sort can change along the series. No rate can exceed the gas's collisions with a site. A star marks what is bound to the surface, and an amorphous face is one small patch, whose sites may not be typical. A product can fall back until its by-product leaves, or until a further step uses it up, which is assumed to take a second. An H atom that splits off an arriving molecule on a metal is assumed not to return. This method's transition states missed our check against measurements: r²SCAN+rVV10 put 18 of 19, mostly of small molecules on silicon and metals, lower against the gas than experiments do, and was off by 0.38 eV on average (76% of their mean size, or 3.7 decades in a rate at 250 °C), and rev-vdW-DF2 by 0.30 eV (59%). A second check judged r²SCAN+rVV10's mean errors by pass marks that we fixed beforehand. Its measurements are mostly of small molecules, and its desorptions mostly of weakly bound ones, near 200 K. The 55 free-energy barriers to desorption from metals were 22% off, mostly too high, which passes, but is no better than guessing one value for all (rev-vdW-DF2 was 30% off, mostly too low, and misses). Without Au and Ag r²SCAN+rVV10's error is 32%, which would miss. The 31 on bare oxides and graphite were 18% off, which passes (rev-vdW-DF2 was 29% off, and misses). The 20 prefactors of desorption were 1.5 decades off, mostly too high, which only just passes, but is no better than guessing one value for all. The 16 free-energy barriers to a first reaction on metals were 26% off, mostly too low, which misses (rev-vdW-DF2 was 26% off, mostly too low, and misses). The 14 free-energy barriers to a layer's decomposition on metals were 51% off, mostly too high, which misses, and is no better than guessing one value for all (rev-vdW-DF2 was 50% off, and misses). The worst was four times too high, in a perfect layer that left its fragments no free site, and 3 more layers gave no value. The 10 chances that a precursor reacts at a collision were 4.2 decades off, too high in 8, which misses, and is no better than guessing one value for all (rev-vdW-DF2 was 4.0 decades off, too high in 8, and misses). About half of those references are our estimates from the dose that saturates a face, whereas the calculation is for its best site. The 12 chances that H₂ or CH₄ reacts at a collision with a metal were 1.6 decades off, too high in 12, which passes (rev-vdW-DF2 was 1.0 decades off, too high in 10, and passes). The 43 full layers' densities were 27% off, which misses. On metals the outcome was right for 42 of 43 molecules that react on heating, and 18 of 27 that leave whole, which misses. Another 5 of its slowest cases hadn't ended. No rate was checked for a precursor of Mo, Ru or Hf, on a native oxide, or for any precursor on a layer. These are calculated steps on ideal slabs, and no forecast of whether or where a film grows, even where the methods agree. A rule that we built on such steps called 22 of 50 published cases of selective deposition rightly (44%), where always saying “no selectivity” gets 25."], "members": [{"member": "H₂ [hydrogen]", "note": "C₁₀H₂₃Si* + H₂ → C₁₀H₂₄Si + H*. The layer is crowded, in that its weakest molecule gains 0.5 eV less than a lone one in r²SCAN+rVV10. Any one molecule's loss can relieve that, so a fast loss may only thin the layer.", "r²SCAN+rVV10": 2.45, "rev-vdW-DF2": 2.36, "optB88-vdW": 2.47, "HSE06-D3(BJ)": 2.46, "ωB97M-V": 2.62}, {"member": "H₂O [water]", "note": "C₁₀H₂₃Si* + H₂O → C₁₀H₂₄OSi + H*. The layer is crowded, in that its weakest molecule gains 0.5 eV less than a lone one in r²SCAN+rVV10. Any one molecule's loss can relieve that, so a fast loss may only thin the layer.", "r²SCAN+rVV10": 1.37, "rev-vdW-DF2": 1.3, "optB88-vdW": 1.38, "HSE06-D3(BJ)": 1.42, "ωB97M-V": 1.42}], "agreement": {"margin": 0.03, "all methods": {"on_each_member's_sign": {"agree": 2, "disagree": 0}, "on_each_pair's_order": {"agree": 1, "disagree": 0}}, "rev-vdW-DF2 against r²SCAN+rVV10": {"on_each_member's_sign": {"agree": 2, "disagree": 0}, "on_each_pair's_order": {"agree": 1, "disagree": 0}, "mean_difference": -0.08, "mean_absolute_difference_as_percent_of_the_mean_size": 4.2, "mean_absolute_difference_in_changes_between_members_as_percent_of_their_mean_size": 1.9}, "optB88-vdW against r²SCAN+rVV10": {"on_each_member's_sign": {"agree": 2, "disagree": 0}, "on_each_pair's_order": {"agree": 1, "disagree": 0}, "mean_difference": 0.015, "mean_absolute_difference_as_percent_of_the_mean_size": 0.8, "mean_absolute_difference_in_changes_between_members_as_percent_of_their_mean_size": 0.9}, "HSE06-D3(BJ) against r²SCAN+rVV10": {"on_each_member's_sign": {"agree": 2, "disagree": 0}, "on_each_pair's_order": {"agree": 1, "disagree": 0}, "mean_difference": 0.03, "mean_absolute_difference_as_percent_of_the_mean_size": 1.6, "mean_absolute_difference_in_changes_between_members_as_percent_of_their_mean_size": 3.7}, "ωB97M-V against r²SCAN+rVV10": {"on_each_member's_sign": {"agree": 2, "disagree": 0}, "on_each_pair's_order": {"agree": 1, "disagree": 0}, "mean_difference": 0.11, "mean_absolute_difference_as_percent_of_the_mean_size": 5.8, "mean_absolute_difference_in_changes_between_members_as_percent_of_their_mean_size": 11.1}}}, {"quantity": "the fastest reaction's effective free-energy barrier G at 250 °C and 10 Pa, in eV, such that its rate for a site is (kT/h) exp(−G/kT)", "methods_and_checks": ["Each member is the first loss from one small, full layer, of a molecule from its better-held half (or of the nearest pairs, for a disulfide). A molecule's going back as it came is left out of the losses by heat. Which sorts were searched depends on what lies near those molecules, such as a proton of the face's, so a difference between members may be their packings' doing. A lower path, or another reaction altogether, may exist. Plane-wave PAW DFT on slabs in the DFT code. Learned potentials proposed the structures, r²SCAN+rVV10 converged them, and any other method is a single point on those. Energies have no zero-point terms. The fastest of the searched reactions is taken for each member, by transition-state theory at 250 °C and 10 Pa, so its sort can change along the series. No rate can exceed the gas's collisions with a site. A star marks what is bound to the surface, and an amorphous face is one small patch, whose sites may not be typical. A product can fall back until its by-product leaves, or until a further step uses it up, which is assumed to take a second. An H atom that splits off an arriving molecule on a metal is assumed not to return. This method's transition states missed our check against measurements: r²SCAN+rVV10 put 18 of 19, mostly of small molecules on silicon and metals, lower against the gas than experiments do, and was off by 0.38 eV on average (76% of their mean size, or 3.7 decades in a rate at 250 °C), and rev-vdW-DF2 by 0.30 eV (59%). A second check judged r²SCAN+rVV10's mean errors by pass marks that we fixed beforehand. Its measurements are mostly of small molecules, and its desorptions mostly of weakly bound ones, near 200 K. The 55 free-energy barriers to desorption from metals were 22% off, mostly too high, which passes, but is no better than guessing one value for all (rev-vdW-DF2 was 30% off, mostly too low, and misses). Without Au and Ag r²SCAN+rVV10's error is 32%, which would miss. The 31 on bare oxides and graphite were 18% off, which passes (rev-vdW-DF2 was 29% off, and misses). The 20 prefactors of desorption were 1.5 decades off, mostly too high, which only just passes, but is no better than guessing one value for all. The 16 free-energy barriers to a first reaction on metals were 26% off, mostly too low, which misses (rev-vdW-DF2 was 26% off, mostly too low, and misses). The 14 free-energy barriers to a layer's decomposition on metals were 51% off, mostly too high, which misses, and is no better than guessing one value for all (rev-vdW-DF2 was 50% off, and misses). The worst was four times too high, in a perfect layer that left its fragments no free site, and 3 more layers gave no value. The 10 chances that a precursor reacts at a collision were 4.2 decades off, too high in 8, which misses, and is no better than guessing one value for all (rev-vdW-DF2 was 4.0 decades off, too high in 8, and misses). About half of those references are our estimates from the dose that saturates a face, whereas the calculation is for its best site. The 12 chances that H₂ or CH₄ reacts at a collision with a metal were 1.6 decades off, too high in 12, which passes (rev-vdW-DF2 was 1.0 decades off, too high in 10, and passes). The 43 full layers' densities were 27% off, which misses. On metals the outcome was right for 42 of 43 molecules that react on heating, and 18 of 27 that leave whole, which misses. Another 5 of its slowest cases hadn't ended. No rate was checked for a precursor of Mo, Ru or Hf, on a native oxide, or for any precursor on a layer. These are calculated steps on ideal slabs, and no forecast of whether or where a film grows, even where the methods agree. A rule that we built on such steps called 22 of 50 published cases of selective deposition rightly (44%), where always saying “no selectivity” gets 25."], "members": [{"member": "H₂ [hydrogen]", "note": "C₁₀H₂₃Si* + H₂ → C₁₀H₂₄Si + H*. In r²SCAN+rVV10 that rate is 10^-21.1 s⁻¹. The layer is crowded, in that its weakest molecule gains 0.5 eV less than a lone one in r²SCAN+rVV10. Any one molecule's loss can relieve that, so a fast loss may only thin the layer.", "r²SCAN+rVV10": 3.54, "rev-vdW-DF2": 3.48, "optB88-vdW": 3.53, "HSE06-D3(BJ)": 3.56, "ωB97M-V": 3.65}, {"member": "H₂O [water]", "note": "C₁₀H₂₃Si* + H₂O → C₁₀H₂₄OSi + H*. In r²SCAN+rVV10 that rate is 10^-10.3 s⁻¹. The layer is crowded, in that its weakest molecule gains 0.5 eV less than a lone one in r²SCAN+rVV10. Any one molecule's loss can relieve that, so a fast loss may only thin the layer.", "r²SCAN+rVV10": 2.42, "rev-vdW-DF2": 2.47, "optB88-vdW": 2.44, "HSE06-D3(BJ)": 2.59, "ωB97M-V": 2.47}], "agreement": {"margin": 0.05, "all methods": {"on_each_member's_sign": {"agree": 2, "disagree": 0}, "on_each_pair's_order": {"agree": 1, "disagree": 0}}, "rev-vdW-DF2 against r²SCAN+rVV10": {"on_each_member's_sign": {"agree": 2, "disagree": 0}, "on_each_pair's_order": {"agree": 1, "disagree": 0}, "mean_difference": -0.005, "mean_absolute_difference_as_percent_of_the_mean_size": 1.8, "mean_absolute_difference_in_changes_between_members_as_percent_of_their_mean_size": 9.8}, "optB88-vdW against r²SCAN+rVV10": {"on_each_member's_sign": {"agree": 2, "disagree": 0}, "on_each_pair's_order": {"agree": 1, "disagree": 0}, "mean_difference": 0.005, "mean_absolute_difference_as_percent_of_the_mean_size": 0.5, "mean_absolute_difference_in_changes_between_members_as_percent_of_their_mean_size": 2.7}, "HSE06-D3(BJ) against r²SCAN+rVV10": {"on_each_member's_sign": {"agree": 2, "disagree": 0}, "on_each_pair's_order": {"agree": 1, "disagree": 0}, "mean_difference": 0.095, "mean_absolute_difference_as_percent_of_the_mean_size": 3.2, "mean_absolute_difference_in_changes_between_members_as_percent_of_their_mean_size": 13.4}, "ωB97M-V against r²SCAN+rVV10": {"on_each_member's_sign": {"agree": 2, "disagree": 0}, "on_each_pair's_order": {"agree": 1, "disagree": 0}, "mean_difference": 0.08, "mean_absolute_difference_as_percent_of_the_mean_size": 2.7, "mean_absolute_difference_in_changes_between_members_as_percent_of_their_mean_size": 5.4}}}]}